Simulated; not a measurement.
{"formula": "Y2W3O12", "space_group": "Pbcn", "property": "point defect", "of": {"defect": "O vacancy", "site": ["O", "8d", 0.236, 0.18, 0.4794]}, "method": {"name": "r²SCAN supercell at one k-point, searched from several starting structures in PBEsol, corrected for its size, and set against HSE06's band edges", "program": "VASP 6.6.1, with our DFT code for the band edges and the permittivity, and pydefect 0.10.1 for the correction", "known_error": "Seven anion vacancies' levels were 0.6 eV from measured ones on average; formation energies were 0.5 eV off for Schottky and Frenkel pairs, nearly all in halides, and a like calculation of neutral oxygen vacancies was 0.8 eV off."}, "notes": ["The remaining notes are on the crystal's structure and ground state.", "A real form can lie above another if it is made at high pressure or temperature. DFT can also misrank two forms, as r²SCAN puts rutile above anatase, and hcp Co above bcc.", "In a wide-gap oxide of Ti, V, Nb, Ta, Mo or W, the gap in r²SCAN is typically 0 to 15% below the measured edge of absorption, by our tests."], "caution": "The crystal's structure or ground state is in some doubt; see the notes after the results.", "structure": {"cell": {"a": 14.05, "b": 10.05, "c": 10.158}, "sites": [["Y", "8d", 0.1179, 0.2508, 0.032], ["W", "4c", 0, 0.5256, 0.25], ["W", "8d", 0.143, 0.1085, 0.3844], ["O", "8d", 0.0329, 0.1802, 0.431], ["O", "8d", 0.0616, 0.3727, 0.8646], ["O", "8d", 0.0831, 0.4232, 0.1662], ["O", "8d", 0.139, 0.0658, 0.9121], ["O", "8d", 0.1627, 0.1394, 0.2145], ["O", "8d", 0.236, 0.18, 0.4794]], "relaxed_in": "r²SCAN", "starting_structure": "a calculated one from the Materials Project"}, "values": {"host_band_gap_eV": 6.16, "stable_charges": [2, 0, -1], "transition_levels": [{"charges": "+2/0", "above_valence_band_eV": 3.59, "below_conduction_band_eV": 2.57}, {"charges": "0/-1", "above_valence_band_eV": 5.88, "below_conduction_band_eV": 0.28}], "formation_energy_with_fermi_level_at_valence_band_top_eV": {"+2": -4.1, "+1": -0.38, "0": 3.08, "-1": 8.96}, "formation_energy_with_fermi_level_in_mid_gap_eV": 2.06, "growth_for_these_energies": {"favours_the_defect": "most", "chemical_potentials_from_elements_at_0_K_eV": {"O": -2.45}, "in_equilibrium_with": ["solid Y₂WO₆ from the Materials Project", "solid W₉O₂₆ (structure by analogy)"]}, "opposite_growth": {"chemical_potentials_from_elements_at_0_K_eV": {"O": -1.1}, "in_equilibrium_with": ["O₂ gas at 1000 K and 1 bar"], "adds_to_formation_energy_eV": 1.35}, "unpaired_electrons": {"+2": 0, "0": 0, "-1": 1}, "capture_of_a_carrier": {"charge_before": 0, "captures": "hole", "zero_phonon_line_eV": 3.46, "relaxation_energy_eV": 1.36, "mean_phonon_energy_meV": null, "huang_rhys_factor": null, "classical_barrier_to_nonradiative_capture_eV": null, "emission_peak_if_radiative_eV": 2.1, "emission_width_at_300_K_eV": 0.69}}, "ground_state": {"method": "r²SCAN", "program": "our DFT code", "energy_above_hull_meV_per_atom": 17, "magnetic_order": "none"}, "notes_on_the_results": {"notes": ["Charges from +2 to −2 were calculated, in a supercell of 68 atoms whose images lie 10.1 Å apart. There, at one mean-value k-point, away from Γ, VASP relaxed eleven defect structures with PBEsol, and then, with r²SCAN, the best at each charge that the defect held. A relaxation stops, often at its first step in the second functional, once it is predicted to gain under 4 meV more in the first or 8 meV in the second, and that gain is counted. One that runs out of steps may have up to 50 meV left. The size correction (after Kumagai and Oba) uses a static permittivity of 5.9 to 6.3 by axis. Of three sites it is on the one that is lowest at a charge of +2, by 0.48 and 1.23 eV in PBEsol. Its other charges were started only there, and on another site its levels may differ. Of the six sites that O has, only three were calculated.", "Aligned by the mean electrostatic potential, HSE06's valence-band top lies 0.71 eV below r²SCAN's, and its conduction-band bottom 0.42 eV above r²SCAN's, whose gap is 5.02 eV with the supercell's settings. These values leave out spin–orbit coupling, which narrows the ground state's gap by 0.02 eV. Unless it is said below, a deep level stays put while those edges move, so its depth changes by that edge's shift.", "The level (+2/0) takes more than one electron at once (negative U), and there the charge +1 lies 0.13 eV higher.", "At a charge of +2, one O atom nearby moves 2.7 Å, into the empty site (so that the vacancy is then on that atom's site), and then has 1 W at 1.75 Å and 1 Y at 2.36 Å. At a charge of 0, its nearest W (at first 1.78 Å away) moves about 0.1 Å inwards. At a charge of −1, with one unpaired electron and 42% of the atoms' spin on one W, its nearest W (at first 1.78 Å away) moves about 0.15 Å inwards.", "At a charge of 0 the defect can capture a hole from the valence-band top, which frees 3.46 eV. The atoms then rearrange, by 23.5 amu^½ Å in mass-weighted distance, and give 1.36 eV to phonons, so the emission peaks at 2.10 eV. Of that relaxation, 0.40 eV is the correction for the cell's size, mostly for the ions' polarisation beyond it. The motion and its forces are only those within the cell. An atom moves by 1.5 Å or more, so that distance is too long if a like site lies nearer. By the forces that set off that motion, the phonons' mean energy is 42 meV, and so the Huang–Rhys factor is 32. That makes the band 0.56 eV wide at half its height in the cold, and 0.69 eV at 300 K. The two states' parabolas cross 0.80 eV up, which is the classical barrier to capture without light. Any error in HSE06's gap passes into these energies. This capture is at the level (+1/0), 3.46 eV above the valence-band top and 2.70 eV below the conduction-band bottom. That isn't among the levels above, since the state at a charge of +1 misses being stable by 0.13 eV where it comes nearest. In that state, with one unpaired electron and 82% of the atoms' spin on two W, one O atom nearby moves 2.8 Å, into the empty site (so that the vacancy is then on that atom's site), and then has 1 W at 1.80 Å and 1 Y at 2.25 Å. One pair of parabolas doesn't describe so long a move, so the phonons' energy, the Huang–Rhys factor and the barrier can't be trusted. The hole is taken from its band's edge, though by this method it first traps itself in this crystal, by 0.67 eV, which would lower the zero-phonon line by as much. In our tests in GaN, this method's emission peaks were 0.15 to 0.9 eV too low.", "O₂ is taken as no richer than at 1000 K and 1 bar, and all else is at 0 K. With the Fermi level less than 2.05 eV above the valence-band top its energy is below zero, so it would form until it had pushed the Fermi level back.", "The level (0/−1) lies inside r²SCAN's own conduction band, and would leave the gap if it moved with that edge to HSE06's. By this method, the last electron at a charge of −1 is bound hardly more deeply, if at all, than one that traps itself in the perfect crystal, which gains 0.78 eV with its self-interaction avoided. So it may belong or pass to the host, and that charge may not be stable. At a charge of +2 the vacancy has moved from the site that is named to a neighbouring one, which may be of another kind. Only the nearest neighbours are listed, so longer bonds may be left out. In such a compound of W, HSE06's gap may be too wide as well as too narrow, and the levels' depths err with it. The edges' error also passes into the formation energies of charged states, and of those with a shallow or localised carrier.", "The remaining notes are on the crystal's structure and ground state.", "The crystal lies 17 meV per atom above another structure of this formula, one built by analogy in space group C2/c."]}, "run_times": {"this_property": ["Our DFT code, r²SCAN single point (68 atoms, 8 k-points): 15 s on 16 vCPUs (AMD EPYC).", "Our DFT code, HSE06 single point with band energies (68 atoms, 4 k-points, bands at 3 k-points): 12 min on 32 vCPUs (AMD EPYC).", "Our DFT code, r²SCAN single point with band energies (68 atoms, 18 k-points, bands at 4 k-points): 21 s on 16 vCPUs (AMD EPYC).", "Our DFT code, r²SCAN DFPT Γ-point phonons, permittivity and Born charges with their ground state (68 atoms, 8 k-points, further k-points of its own for the field's response): 7.8 min on 16 vCPUs (AMD EPYC).", "pydefect, finite-size charge corrections, 14 runs: 2 to 3 s each on 4 vCPUs (Intel Xeon), summing to 29 s.", "Its runs, timed or not, include those on the perfect crystal, and any on an element, but not those behind its hull of competing phases."]}}